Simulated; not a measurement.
{"formula": "MgZn5Ga2", "space_group": "Immm", "property": "plasma frequency and Fermi velocity", "method": {"name": "r²SCAN", "program": "The DFT code and BoltzTraP2 26.3.1", "known_error": "In our tests on 28 metals, its plasma frequencies missed the measured ones by 13% in the median and were mostly too high, most of all in the magnets Fe and FeSn, at 1.7 and 2.6 times the measured."}, "notes": ["BoltzTraP2 interpolated the bands from 1976 irreducible k-points. The sums over the Fermi surface are at 300 K, without spin–orbit coupling. The plasma frequency is Drude's, unscreened. All electrons are taken to have one mean free path λ, which isn't calculated. Correlations that make electrons heavier are left out."], "structure": {"cell": {"a": 3.824, "b": 7.313, "c": 9.558}, "sites": [["Mg", "2a", 0, 0, 0], ["Zn", "2d", 0.5, 0, 0.5], ["Zn", "8l", 0, 0.1863, 0.3634], ["Ga", "4j", 0.5, 0, 0.2326]], "relaxed_in": "r²SCAN", "starting_structure": "a calculated one from the Alexandria database"}, "values": {"plasma_frequency_eV": 6.84, "rms_fermi_velocity_1e5_m_per_s": 10.5, "resistivity_times_mean_free_path_1e-16_ohm_m2": 11.6, "lowest_plasma_frequency_eV": 6.3, "highest_plasma_frequency_eV": 7.57, "resistivity_times_mean_free_path_along_best_axis_1e-16_ohm_m2": 9.73, "resistivity_times_mean_free_path_along_worst_axis_1e-16_ohm_m2": 13.0}, "ground_state": {"method": "r²SCAN", "program": "dft", "energy_above_hull_meV_per_atom": 80, "magnetic_order": "none"}, "notes_on_the_results": {"notes": ["The plasma frequency is 7.57 eV along a, 6.59 along b and 6.30 along c, with a root mean square of 6.84. On their own k-mesh, these sums have 0.27 states per eV and atom at the Fermi level.", "The resistivity times λ is 9.73 × 10⁻¹⁶ Ω m² along a, 12.8 along c and 13.0 along b, with a harmonic mean of 11.6."]}, "run_times": {"this_property": ["r²SCAN single point with band energies (8 atoms, 320 k-points, bands at 106 k-points): 14 s on 4 vCPUs (AMD EPYC).", "r²SCAN single point with band energies, 6 runs (8 atoms, 320 k-points): from 10 s (bands at 268 k-points) to 27 s (bands at 1,976 k-points) on 16 vCPUs (AMD EPYC), summing to 87 s.", "BoltzTraP2, band interpolation and Boltzmann transport, 4 runs (8 atoms): from 14 s (5 bands, 106 irreducible k-points) to 31 s (6 bands, 1,976 irreducible k-points) on 4 vCPUs (AMD EPYC), summing to 77 s.", "Together these used 29 vCPU-minutes."]}}